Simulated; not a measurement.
{"formula": "Ni3Cu3Zn2", "space_group": "Pmmm", "property": "orbital make-up of the electronic states", "method": {"name": "r²SCAN, with Löwdin's projections of the states", "program": "our DFT code", "known_error": "In our tests on 61 crystals, our DFT code and VASP agreed within 0.05 eV on a centre and 1 point on a share nine times in ten, but another choice of orbitals often changes a share by 10 to 60% of itself, and typically moves a centre by 0.1 eV, or by 0.3 for an early metal's d and 0.7 for a metal's p."}, "notes": ["Our DFT code projects the states on free atoms' orbitals, made orthogonal by Löwdin's method, and our own script averages over energy, so counts and shares are approximate.", "A shell's centre is the mean energy of the middle 80% of its filled states, over all its element's atoms, and its marks are the means around their 10% and 90% points. Its count includes its share of the bonds, so a formally empty shell has one too.", "In our tests against measurement (in arXiv:1505.05245 and arXiv:2007.11150), r²SCAN put the d states of Zn and Cd 1.6 to 3.2 eV too high.", "Energies are from the Fermi level, and states are counted down to −12 eV, or −17 for Zn 3d. A shell may have gaps between its marks, so its centre is a mean and needn't be a level. Weight in a distant band can pull a mark far out, and the centre too.", "Densities of states are of both spins, and are converged to about 5%, except beside narrow peaks and in dips. Those at the Fermi level are averaged over about 0.1 eV, so beside a steep edge they take in its tail.", "The rest of the states lies in shells that aren't named, such as most elements' outer s, or in no orbital, as between the atoms. Most metals' empty p shells aren't projected on, so their neighbours' counts and shares take in part of that weight."], "values": {"filled_shells": {"Ni 3d": {"electrons_per_atom": 9.0, "centre_eV": -1.47, "lower_mark_eV": -3.4, "upper_mark_eV": -0.5}, "Cu 3d": {"electrons_per_atom": 9.8, "centre_eV": -3.04, "lower_mark_eV": -4.3, "upper_mark_eV": -1.5}, "Zn 3d": {"electrons_per_atom": 10.0, "centre_eV": -7.34, "lower_mark_eV": -7.6, "upper_mark_eV": -6.6}}, "states_at_the_fermi_level_per_eV_per_atom": 0.39, "mean_states_per_eV_per_atom_in_ranges_from_the_fermi_level": {"−1.5 to 0 eV": 1.73, "−0.3 to 0 eV": 0.5, "0 to 0.3 eV": 0.32, "0 to 1.5 eV": 0.31}, "shares_at_the_fermi_level_percent": {"Ni 3d": 60, "Cu 3d": 7, "Zn 3d": 1, "the rest": 32}, "states_at_the_fermi_level_per_eV_per_atom_of_its_element": {"Ni 3d": 0.62, "Cu 3d": 0.074, "Zn 3d": 0.014}}, "structure": {"cell": {"a": 3.583, "b": 3.66, "c": 6.93}, "sites": [["Ni", "1a", 0, 0, 0], ["Ni", "1c", 0, 0, 0.5], ["Ni", "1f", 0.5, 0.5, 0], ["Cu", "1h", 0.5, 0.5, 0.5], ["Cu", "2r", 0, 0.5, 0.2477], ["Zn", "2s", 0.5, 0, 0.2455]], "relaxed_in": "r²SCAN", "starting_structure": "a calculated one from the Alexandria database"}, "ground_state": {"method": "r²SCAN", "program": "our DFT code", "energy_above_hull_meV_per_atom": 14, "magnetic_order": "none"}, "notes_on_the_results": {"notes": ["Within 1.5 eV of the Fermi level the density of states, per eV and atom and averaged over about 0.1 eV, is highest (2.50) at −1.30 eV. Within 1.5 eV of the Fermi level it is lowest (0.25) at +0.40 eV."]}, "run_times": {"this_property": ["Our DFT code, r²SCAN single point with density of states (8 atoms, 500 k-points, 3,240-point k-mesh for the density of states): 29 s on 16 vCPUs (AMD EPYC)."]}}